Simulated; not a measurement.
{"formula": "Bi2O3", "space_group": "P2_1/c", "property": "point defect", "of": {"defect": "Pb on Bi's site", "site": ["Bi", "4e", 0.0239, 0.1822, 0.3624]}, "method": {"name": "DD-RSH-CAM supercell at one k-point, with the atoms held where r²SCAN left them after a search in PBEsol, and corrected for its size", "program": "VASP 6.6.1, with our DFT code for the band gap and the permittivities, and pydefect 0.10.1 for the correction", "known_error": "Four deep acceptors' levels were 0.4 to 1.2 eV deeper than measured."}, "notes": ["VASP then ran DD-RSH-CAM on four of the defect's structures and on the perfect cell, with the atoms held. Those are the states that were stable in r²SCAN or might become so, and the hybrid hasn't tested any other charge. The valence-band top is the perfect cell's highest level, moved by r²SCAN's step from its k-point to the true top, and the gap of 3.9 eV is DD-RSH-CAM's by our DFT code. These values leave out spin–orbit coupling, which narrows the ground state's gap by 0.28 eV. DD-RSH-CAM's share of exact exchange falls from 100% at short range to 17% at long range, which is the inverse of the crystal's electronic permittivity, and is half way between at 0.4 Å.", "Spin–orbit coupling is left out, and could move a level in the 6p shell of Pb by half an eV or more, though hardly one in its 6s shell.", "Only the nearest neighbours are listed, so longer bonds may be left out.", "In our tests on nine oxides of Zn, Cd or main-group metals, DD-RSH-CAM's gap was always wider than the measured one, by 0.7 eV on average. So this gap may be too wide, and levels may lie nearer one edge or both than is given.", "The remaining notes are on the crystal's structure and ground state.", "With spin–orbit coupling a gap in r²SCAN is usually too narrow, so it needn't be nearer the real one than the gap without."], "caution": "Some of these results are doubtful; see the notes after them.", "values": {"host_band_gap_eV": 3.89, "stable_charges": [1, -1], "transition_levels": [{"charges": "+1/-1", "above_valence_band_eV": 1.32, "below_conduction_band_eV": 2.57}]}, "structure": {"cell": {"a": 5.869, "b": 8.224, "c": 7.514, "beta": 112.92}, "sites": [["Bi", "4e", 0.0239, 0.1822, 0.3624], ["Bi", "4e", 0.4588, 0.5418, 0.723], ["O", "4e", 0.2321, 0.5287, 0.991], ["O", "4e", 0.265, 0.5478, 0.373], ["O", "4e", 0.2771, 0.1964, 0.2086]], "relaxed_in": "r²SCAN", "starting_structure": "a measured one from the Crystallography Open Database"}, "ground_state": {"method": "r²SCAN", "program": "our DFT code", "energy_above_hull_meV_per_atom": 0, "magnetic_order": "none"}, "notes_on_the_results": {"notes": ["Charges from +1 to −1 were calculated, in a supercell of 60 atoms whose images lie 10.1 Å apart. There, at one mean-value k-point, away from Γ, VASP relaxed eight defect structures with PBEsol, and then, with r²SCAN, the best at each charge that the defect held. A relaxation stops, often at its first step in the second functional, once it is predicted to gain under 4 meV more in the first or 8 meV in the second, and that gain is counted. One that runs out of steps may have up to 50 meV left. The size correction (after Kumagai and Oba) uses a static permittivity of 22 to 42 by axis. Of two sites it is on the one that is lowest at a charge of −1, by 0.14 eV in PBEsol. Its other charges were started only there, and on another site its levels may differ.", "As the Fermi level rises through the gap, the defect's charge goes from +1 to −1. (+1/−1) lies 1.32 eV above the valence-band top and 2.57 eV below the conduction-band bottom. It takes more than one electron at once (negative U), and there the charge 0 lies 0.29 eV higher.", "Counting from the valence-band top, the study from r²SCAN's energies, in HSE06's gap of 3.4 eV, has (+1/−1) at 0.88 eV. That puts (+1/−1) 2.49 eV below HSE06's conduction-band bottom.", "At a charge of −1, it has 5 O at 2.29 to 2.72 Å, where Bi had 5 O at 2.12 to 2.64 Å. At a charge of +1, it has 5 O at 2.14 to 2.30 Å, where Bi had 4 O at 2.12 to 2.52 Å, and lies 0.3 Å off the site.", "At a charge of +1, DD-RSH-CAM leaves a force of 0.8 eV/Å, net of any in the perfect cell, on an atom, so that state might gain up to some tenths of an eV by relaxing.", "The remaining notes are on the crystal's structure and ground state.", "Without spin–orbit coupling, a wide gap in r²SCAN of an oxide of Bi is typically within about 10% of the measured edge of absorption."]}, "run_times": {"this_property": ["Our DFT code, r²SCAN DFPT permittivity and Born charges with their ground state (20 atoms, 48 k-points, 48-point k-mesh for the density and further k-points of its own for the field's response): 25 s on 16 vCPUs (AMD EPYC).", "Our DFT code, RPA@r²SCAN dielectric matrix at one q-point with its ground state (20 atoms, 2 k-points, 1,393 empty bands, 150 eV screening cutoff): 38 s on 16 vCPUs (AMD EPYC).", "Our DFT code, DD-RSH-CAM single point (20 atoms, 36 k-points): 1.9 min on 16 vCPUs (AMD EPYC).", "Our DFT code, DD-RSH-CAM's screened stand-in single point with band energies (20 atoms, 36 k-points, bands at 4 k-points): 2.7 min on 16 vCPUs (AMD EPYC).", "Our DFT code, r²SCAN single point (20 atoms, 36 k-points): 8 s on 4 vCPUs (Intel Xeon).", "Our DFT code, HSE06 single point with band energies (20 atoms, 36 k-points, bands at 4 k-points): 87 s on 16 vCPUs (AMD EPYC).", "Our DFT code, r²SCAN single point with band energies (20 atoms, 60 k-points, bands at 4 k-points): 14 s on 4 vCPUs (Intel Xeon).", "Our DFT code, r²SCAN DFPT Γ-point phonons, permittivity and Born charges with their ground state (20 atoms, 48 k-points, 48-point k-mesh for the density and further k-points of its own for the field's response): 55 s on 16 vCPUs (AMD EPYC).", "pydefect, finite-size charge corrections, 19 runs: 2 to 4 s each on 4 vCPUs, summing to 52 s.", "Its runs, timed or not, include those on the perfect crystal, and the semilocal search for the defect's structures."]}}